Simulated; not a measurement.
{"formula": "PrZr3F15", "space_group": "R3m", "property": "dielectric response", "method": {"name": "r²SCAN perturbation theory, at 0 K", "program": "our DFT code", "known_error": "In our tests against measurements, in r²SCAN, electronic permittivities under 5, in transition metals' compounds, were typically 10% off (4 crystals), and static ones under 20 were 4% off (85, mostly measured at room temperature), but no tested crystal had 4f in the core without being an oxide."}, "notes": ["The indices and the reflectance, at normal incidence, hold well below the gap and above the vibrations, and the polarisability is by Clausius and Mossotti's relation. A single permittivity is a mean over directions, and the single index and the reflectance follow from the mean electronic permittivity. The principal indices are listed lowest first, and the birefringence is their spread.", "Tensors have x along a and y in the plane of a and b, and a Born tensor is that of the atom at its site's listed position, with a row for each direction of the field. An element's sites are numbered in the structure's order.", "The listed frequencies are harmonic, at Γ and transverse, with each degenerate set given once. Stability away from Γ wasn't calculated.", "The static permittivity is for a cell that keeps its shape, so it leaves out any part from a piezoelectric strain.", "The remaining notes are on the crystal's structure and ground state.", "Pr is calculated as trivalent, with its 4f electrons held in the core, so their moment and levels are left out. Its PAW file is pslibrary's, regenerated with an added f projector that was set by agreement with VASP.", "Pr's filled 4f level can really lie above the anions' bands, and narrow the gap greatly.", "The gap in r²SCAN is usually too narrow, unless a real 4f level lies inside it."], "caution": "Some of these results are doubtful; see the notes after them.", "structure": {"cell": {"a": 12.355, "c": 6.183}, "sites": [["Pr", "3a", 0, 0, 0.0016], ["Zr", "9b", 0.1439, 0.8561, 0.496], ["F", "9b", 0.0741, 0.9259, 0.2868], ["F", "9b", 0.0794, 0.9206, 0.7359], ["F", "9b", 0.2197, 0.7803, 0.6797], ["F", "18c", 0.0803, 0.3748, 0.2725]], "relaxed_in": "r²SCAN", "starting_structure": "a measured one from the Crystallography Open Database"}, "values": {"static_permittivity": 12.3, "electronic_permittivity": 2.43, "ionic_permittivity": 9.83, "refractive_index": 1.56, "principal_refractive_indices": [1.559, 1.56, 1.56], "birefringence": 0.001, "reflectance_below_the_gap": 0.048, "electronic_polarisability_Å3_per_formula_unit": 21.0, "static_permittivity_tensor": [[14.0, 0, 0], [0, 14.0, 0], [0, 0, 8.74]], "electronic_permittivity_tensor": [[2.43, 0, 0], [0, 2.43, 0], [0, 0, 2.43]], "born_charges_e": [{"site": "Pr", "mean": 4.4, "tensor": [[4.32, 0, 0], [0, 4.32, 0], [0, 0, 4.56]]}, {"site": "Zr", "mean": 4.98, "tensor": [[5.05, -0.07, -0.28], [-0.07, 4.97, 0.16], [-0.15, 0.09, 4.91]]}, {"site": "F1", "mean": -1.36, "tensor": [[-1.47, 0.46, -0.89], [0.46, -0.94, 0.51], [-0.87, 0.5, -1.66]]}, {"site": "F2", "mean": -1.25, "tensor": [[-1.33, 0.35, 0.84], [0.35, -0.93, -0.48], [0.78, -0.45, -1.49]]}, {"site": "F3", "mean": -1.26, "tensor": [[-1.76, 0.62, -0.49], [0.62, -1.04, 0.28], [-0.47, 0.27, -0.98]]}, {"site": "F4", "mean": -1.29, "tensor": [[-1.42, 0.72, -0.65], [0.72, -1.3, 0.56], [-0.65, 0.56, -1.15]]}], "infrared_active_frequencies_cm-1": [26, 99, 110, 115, 137, 165, 178, 178, 188, 190, 192, 197, 209, 213, 258, 275, 296, 312, 315, 343, 370, 375, 436, 502, 505, 527, 548, 615, 653], "permittivity_that_each_adds": [0.82, 1.01, 0.2, 0.81, 1.34, 0.26, 0.27, 1.7, 0.9, 0.03, 0.02, 0.01, 0.71, 0.14, 0.07, 0.01, 0.08, 0.03, 0.04, 0.09, 0.34, 0.0, 0.14, 0.04, 0.08, 0.33, 0.34, 0.01, 0.0], "other_optical_frequencies_cm-1": [88, 119, 163, 200, 250, 345, 386], "highest_polar_longitudinal_frequency_cm-1": 664}, "ground_state": {"method": "r²SCAN", "program": "our DFT code", "energy_above_hull_meV_per_atom": 16, "magnetic_order_without_4f_moments": "none"}, "notes_on_the_results": {"notes": ["Of the 9.83 that the ions add to the mean permittivity, 1.70 comes from the vibration at 178 cm⁻¹ (kinetic energy 87% F and 11% Zr), 1.34 from that at 137 cm⁻¹ (82% F) and 1.01 from that at 99 cm⁻¹ (96% F). The lowest vibration that adds 0.1 or more is at 26 cm⁻¹ (93% F), and adds 0.82. The polar vibrations' mean frequency, weighted by what each adds and taken over inverse squares, is 79 cm⁻¹.", "The lowest optical vibration's kinetic energy is 93% F, and the highest one's 99% F.", "The lowest vibration at Γ, at 26 cm⁻¹, is too near zero to tell whether the crystal would distort."]}, "run_times": {"this_property": ["Our DFT code, r²SCAN DFPT Γ-point phonons, permittivity and Born charges with their ground state (19 atoms, 54 k-points): 8.0 min on 16 vCPUs (AMD EPYC)."]}}